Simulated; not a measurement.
{"formula": "Zn2BeCl6", "space_group": "C2/c", "property": "orbital make-up of the electronic states", "method": {"name": "r²SCAN+rVV10, with Löwdin's projections of the states", "program": "our DFT code", "known_error": "In our tests on 61 crystals, our DFT code and VASP agreed within 0.05 eV on a centre and 1 point on a share nine times in ten, but another choice of orbitals often changes a share by 10 to 60% of itself, and typically moves a centre by 0.1 eV, or by 0.3 for an early metal's d and 0.7 for a metal's p."}, "notes": ["Our DFT code projects the states on free atoms' orbitals, made orthogonal by Löwdin's method, and our own script averages over energy, so counts and shares are approximate.", "A shell's centre is the mean energy of the middle 80% of its filled states, over all its element's atoms, and its marks are the means around their 10% and 90% points. Its count includes its share of the bonds, so a formally empty shell has one too.", "In our tests against measurement (in arXiv:1505.05245 and arXiv:2007.11150), r²SCAN put the d states of Zn and Cd 1.6 to 3.2 eV too high.", "Energies are from the valence-band top, and states are counted down to −17 eV. A shell may have gaps between its marks, so its centre is a mean and needn't be a level. Weight in a distant band can pull a mark far out, and the centre too.", "The shares of the highest filled and the lowest empty state are means over any states that are degenerate with them. Those within 0.3 eV can differ, since a flatter band nearby can outweigh that state.", "The remaining notes are on the crystal's structure and ground state.", "The gap of a halide in r²SCAN+rVV10 is typically 25 to 35% too narrow, by our tests."], "caution": "Some of these results are doubtful; see the notes after them.", "structure": {"cell": {"a": 12.278, "b": 12.932, "c": 5.98, "beta": 115.28}, "sites": [["Zn", "8f", 0.2112, 0.0858, 0.3943], ["Be", "4e", 0, 0.3029, 0.25], ["Cl", "8f", 0.0957, 0.3925, 0.5509], ["Cl", "8f", 0.1104, 0.2203, 0.1459], ["Cl", "8f", 0.1591, 0.0734, 0.7115]], "relaxed_in": "r²SCAN+rVV10", "starting_structure": "a calculated one from the Alexandria database"}, "values": {"filled_shells": {"Zn 3d": {"electrons_per_atom": 10.0, "centre_eV": -4.94, "lower_mark_eV": -5.3, "upper_mark_eV": -3.5}, "Cl 3p": {"electrons_per_atom": 5.5, "centre_eV": -1.6, "lower_mark_eV": -4.2, "upper_mark_eV": -0.3}}, "shares_within_0.3_eV_of_the_valence_band_top_percent": {"Cl 3p": 95, "Zn 3d": 4, "the rest": 1}, "shares_within_0.3_eV_of_the_conduction_band_bottom_percent": {"Cl 3p": 17, "the rest": 83}, "shares_of_the_highest_filled_state_percent": {"Cl 3p": 96, "Zn 3d": 4}, "shares_of_the_lowest_empty_state_percent": {"Cl 3p": 15, "the rest": 85}}, "ground_state": {"method": "r²SCAN+rVV10", "program": "our DFT code", "energy_above_hull_meV_per_atom": 19, "magnetic_order": "none"}, "notes_on_the_results": {"notes": ["The rest of the states lies in shells that aren't named, such as most elements' outer s, or in no orbital, as between the atoms. At the conduction-band bottom it is so large that the named shells are a poor description. Most metals' empty p shells aren't projected on, so their neighbours' counts and shares take in part of that weight.", "The remaining notes are on the crystal's structure and ground state.", "The crystal's relaxation moved far from the starting structure."]}, "run_times": {"this_property": ["Our DFT code, r²SCAN+rVV10 single point with density of states (18 atoms, 45 k-points, 490-point k-mesh for the density of states): 50 s on 16 vCPUs (Intel Xeon)."]}}